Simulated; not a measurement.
{"formula": "CaSc2Po4", "space_group": "P2/m", "property": "relaxed structure and formation energy", "method": {"name": "r²SCAN+rVV10", "program": "our DFT code", "known_error": "On compounds with a large volume per atom in our tests, it missed measured formation enthalpies by 0.06 eV per atom and volumes by 1.7% on average."}, "notes": ["A learned potential took the relaxation's first steps, and DFT finished it. No distortion of lower symmetry was looked for, except any that an order of spins or orbitals brings, so the crystal may be unstable against one.", "The values with spin–orbit coupling rest on a further run, with no atom moved. All the others leave it out. In our tests on six compounds, our DFT code and VASP differed by 0.01 eV per atom on average in the coupling's effect on the formation energy. The states at the Fermi level that it has with the coupling are averaged over about 0.1 eV.", "The hull is built from a list of measured and predicted phases of these elements, in the same method. Most of those were relaxed by a learned potential and then loosely by DFT, which in a few left the potential's cell as it was.", "In our tests the cohesive energies of 22 transition metals missed by 0.4 eV per atom on average, and a compound carries its elements' errors in proportion.", "Without spin–orbit coupling, which lowers free atoms of Tl, Pb, Bi and Po, the cohesive energy is too high.", "The density takes Po's mass number as 209.", "A label such as Sc1 counts that element's sites, in the structure's order.", "Nearly all the compounds of Po from which the hull is built are copies of like elements' compounds, so a missing competing phase is likelier than usual.", "Polonium has no stable isotope, so this crystal is radioactive.", "Without spin–orbit coupling, the gap in r²SCAN+rVV10 of a compound of Pb, Bi or Po can be far wider than the real one, as it is in PbTe and Bi₂Te₃.", "With spin–orbit coupling a gap in r²SCAN+rVV10 is usually too narrow, so it needn't be nearer the real one than the gap without."], "caution": "Some of these results are doubtful; see the notes after them.", "values": {"formation_energy_eV_per_atom": -1.237, "energy_above_hull_meV_per_atom": 26, "cohesive_energy_eV_per_atom": 4.15, "band_gap_eV": 0.29, "gap_is_direct": true, "least_direct_gap_eV": 0.29, "density_g_per_cm3": 6.86, "volume_Å3_per_atom": 33.42, "magnetic_order": "none", "formation_energy_with_spin_orbit_eV_per_atom": -1.125, "band_gap_with_spin_orbit_eV": 0.0, "states_at_fermi_level_with_spin_orbit_per_eV_per_atom": 0.09, "dimensions_of_bonding": 3, "is_polar": false, "nearest_neighbours_Å": {"Sc–Po": 2.95, "Ca–Po": 3.15}, "neighbours": {"Ca": "6 Po (2 at 3.15 and 4 at 3.19 Å) [octahedron, angles 85 to 95°]", "Sc1": "6 Po (4 at 3.04 and 2 at 3.07 Å) [octahedron]", "Sc2": "6 Po (2 at 2.95 and 4 at 3.01 Å) [octahedron]", "Po1": "3 Sc (1 at 2.95 and 2 at 3.04 Å) and 1 Ca at 3.15 Å", "Po2": "3 Sc (2 at 3.01 and 1 at 3.07 Å) and 2 Ca at 3.19 Å"}, "lowest_mixture_of_other_formulas": [{"formula": "Sc2Po3", "space_group": "P-1", "share_of_atoms": 0.714, "formation_energy_eV_per_atom": -1.115, "structure_is_by_analogy": true}, {"formula": "CaPo", "space_group": "Fm-3m", "share_of_atoms": 0.286, "formation_energy_eV_per_atom": -1.632, "structure_is_by_analogy": true}], "energy_above_that_mixture_meV_per_atom": 26}, "structure": {"cell": {"a": 7.368, "b": 4.31, "c": 7.732, "beta": 107.66}, "sites": [["Ca", "1a", 0, 0, 0], ["Sc", "1f", 0, 0.5, 0.5], ["Sc", "1g", 0.5, 0, 0.5], ["Po", "2m", 0.2489, 0, 0.7334], ["Po", "2n", 0.2667, 0.5, 0.2625]], "relaxed_in": "r²SCAN+rVV10", "before_relaxation": {"source": "a guess, made by putting other elements into a structure that a learned potential had relaxed, and scaling its cell", "space_group": "P2/m", "cell": {"a": 7.588, "b": 4.454, "c": 8.063, "beta": 107.45}, "sites": [["Ca", "1a", 0, 0, 0], ["Sc", "1f", 0, 0.5, 0.5], ["Sc", "1g", 0.5, 0, 0.5], ["Po", "2m", 0.2436, 0, 0.7259], ["Po", "2n", 0.2652, 0.5, 0.2678]]}}, "notes_on_the_results": {"notes": ["With a gap as narrow as this crystal's, r²SCAN+rVV10 can put the wrong valley lowest, as it does in Ge.", "The formation energy is relative to fcc Ca, hcp Sc (ferromagnetic in r²SCAN+rVV10, unlike the real metal; the moments lower that metal by about 40 meV per Sc atom) and simple cubic Po.", "Another structure of this formula, one built by analogy in space group Pnma, lies 12 meV per atom above the crystal.", "No moments survive from a start with parallel spins.", "The band gap is direct, at Γ.", "With spin–orbit coupling it has no gap, as the valence and conduction bands overlap by at least 0.18 eV."]}, "run_times": {"relaxation_and_ground_state": ["The learned potential PET-MAD, first guess at the structure, which DFT may not use (7 atoms): 9 s on 4 vCPUs (AMD EPYC).", "Our DFT code, r²SCAN+rVV10 single point, 5 runs (7 atoms): from 18 s (54 k-points, light settings) to 55 s (36 k-points, spin-polarised) on 4 vCPUs (Intel Xeon), summing to 2.9 min.", "Our DFT code, r²SCAN+rVV10 single point (7 atoms, 256 k-points): 13 s on 16 vCPUs (Intel Xeon).", "Our DFT code, r²SCAN+rVV10 relaxation (7 atoms, 80 k-points, 9 steps): 52 s on 16 vCPUs (Intel Xeon).", "Our DFT code, r²SCAN+rVV10 single point with band energies (7 atoms, 96 k-points, bands at 144 k-points): 18 s on 16 vCPUs (Intel Xeon).", "Our DFT code, r²SCAN+rVV10 single point with band energies (7 atoms, 96 k-points, bands at 5 k-points): 39 s on 4 vCPUs (Intel Xeon).", "Our DFT code, r²SCAN+rVV10+SOC single point with band energies (7 atoms, 54 k-points, bands at 12 k-points): 56 s on 16 vCPUs (Intel Xeon).", "Our DFT code, r²SCAN+rVV10+SOC single point with density of states (7 atoms, 80 k-points, 640-point k-mesh for the density of states): 2.9 min on 16 vCPUs (Intel Xeon).", "Together these used 99 vCPU-minutes."]}}